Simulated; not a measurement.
{"material": "amorphous Sc₀.₆B₀.₄O₁.₅ on 4H-SiC", "family": "amorphous insulators on GaN and silicon carbide", "design": {"channel": "4H-SiC", "host": "Sc", "guest": "B", "share": 0.4, "nitrogen": 0}, "what": "one cell of amorphous Sc₀.₆B₀.₄O₁.₅", "formula": "Sc28B18O69", "method": "Quenched from the melt with the learned potential PET-MAD, which also gave the vibrations, and relaxed with its cell in r²SCAN (our DFT code). The gap with vibrations is from one snapshot, so its difference from the gap at rest is noisy. A gap is at Γ. It passes over one filled level for every 20 anions, and up to as many empty ones that are spread over fewer than ten atoms. The optical permittivity is from r²SCAN in VASP.", "check_against_measurements": {"summary": "Barriers for holes were compared with 18 photoemission values from three groups, mostly of simple oxides on GaN. A change of insulator within one group's values was 0.63 eV off, against 1.03 eV for predicting no change, but among the metal oxides alone it was hardly better than predicting no change. Barriers for electrons failed the same check (1.6 eV off, no better than no change), and oxynitrides, the interface's own dipole and the other properties are unchecked.", "properties": {"barrier for holes": {"bar": "missed, with an error in a change of 0.63 eV, where 0.5 was allowed and predicting no change gives 1.03", "least_change_taken_as_resolved": "0.65 eV"}}, "failed": {"barrier for electrons": "an error in a change of 1.63 eV, against a bar of 0.50 and 1.60 for predicting no change"}}, "known_limit": "Against 12 measured cases on GaN and SiC, ten of this method's conduction edges were within about 0.8 eV, as often high as low. MgO's was about 3 eV too low, and that of an oxide of Al and Ti 1.5 eV too high. So a change in the barrier for electrons between insulators was no better than predicting none.", "caveats": ["By our own rule, a cell is partly crystallised if its cations' strongest Bragg peak is over half a perfect crystal's. Glassy ones have 0.15 to 0.4 of it, and some lie between.", "The hybrid's gaps of these glasses can miss those of real films by about 2 eV either way. Silica's is 9.9 eV against a measured 8.9 (Afanas'ev and Stesmans, 2000), and MgO's barriers on GaN are 2.3 eV for holes and 0.1 for electrons, against a measured 1.2 and 2.8 (Supardan and colleagues, 2019)."], "quench_ps": 13.8, "partly_crystallised": false, "density_g_cm3": 2.853, "optical_permittivity_zz": 3.118, "gap_ev": {"r2scan": 4.462, "hse06": 5.787, "dielectric_dependent_pbe0": 7.309, "dielectric_dependent_pbe0_with_vibrations": 6.893}, "cations": {"B": {"anions_around": 3.056, "median_bond_angstrom": 1.378}, "Sc": {"anions_around": 6.107, "median_bond_angstrom": 2.121}}, "largest_force_left_ev_angstrom": 0.06, "structure_from_learned_potential": {"lattice_angstrom": [[11.495, 0.0, 0.0], [0.0, 11.495, 0.0], [0.0, 0.0, 11.495]], "sites_fractional": [["B", 0.7597, 0.3045, 0.7271], ["O", 0.3021, 0.0696, 0.8465], ["O", 0.1185, 0.3415, 0.4066], ["O", 0.4852, 0.6871, 0.1574], ["O", 0.3374, 0.0635, 0.5326], ["O", 0.2183, 0.1397, 0.3826], ["B", 0.4298, 0.6495, 0.2554], ["B", 0.3461, 0.5307, 0.7432], ["O", 0.3072, 0.8226, 0.5429], ["Sc", 0.5946, 0.8288, 0.9224], ["O", 0.4212, 0.8061, 0.9276], ["O", 0.5359, 0.0698, 0.4309], ["Sc", 0.0801, 0.1784, 0.4858], ["Sc", 0.3623, 0.9619, 0.9761], ["Sc", 0.9958, 0.8726, 0.4575], ["O", 0.4363, 0.4512, 0.7326], ["O", 0.7414, 0.5694, 0.5422], ["Sc", 0.3778, 0.6558, 0.9985], ["O", 0.5767, 0.8546, 0.5595], ["O", 0.7252, 0.2668, 0.2296], ["Sc", 0.405, 0.3919, 0.1901], ["B", 0.0177, 0.6037, 0.8908], ["O", 0.8934, 0.878, 0.8784], ["O", 0.8201, 0.7089, 0.2197], ["B", 0.7792, 0.17, 0.8949], ["Sc", 0.6435, 0.7564, 0.2182], ["O", 0.7506, 0.1291, 0.4351], ["O", 0.2364, 0.4182, 0.2507], ["O", 0.1385, 0.1751, 0.1514], ["O", 0.6594, 0.8861, 0.0892], ["O", 0.4352, 0.5354, 0.292], ["O", 0.5586, 0.2939, 0.4397], ["O", 0.9526, 0.7673, 0.0453], ["O", 0.4134, 0.2236, 0.2663], ["Sc", 0.5891, 0.1834, 0.3041], ["Sc", 0.3645, 0.5797, 0.4577], ["O", 0.9436, 0.0586, 0.4815], ["O", 0.9084, 0.2586, 0.4758], ["O", 0.0921, 0.6132, 0.8041], ["B", 0.1399, 0.3733, 0.2952], ["B", 0.326, 0.1683, 0.9195], ["O", 0.1853, 0.5791, 0.4533], ["Sc", 0.5224, 0.3961, 0.5871], ["O", 0.9104, 0.6688, 0.8779], ["O", 0.3266, 0.4776, 0.0556], ["O", 0.6893, 0.0078, 0.6201], ["Sc", 0.703, 0.3571, 0.0705], ["B", 0.647, 0.582, 0.9606], ["O", 0.0617, 0.8651, 0.2889], ["O", 0.8839, 0.4801, 0.3958], ["B", 0.6294, 0.9075, 0.6536], ["Sc", 0.8011, 0.1033, 0.1638], ["Sc", 0.4285, 0.4183, 0.9197], ["Sc", 0.8534, 0.6017, 0.0619], ["O", 0.6863, 0.323, 0.6305], ["B", 0.641, 0.5946, 0.4808], ["O", 0.8097, 0.9675, 0.2734], ["O", 0.2781, 0.5586, 0.6468], ["Sc", 0.8717, 0.3558, 0.2848], ["Sc", 0.3171, 0.1612, 0.6933], ["B", 0.2578, 0.0312, 0.4376], ["O", 0.1612, 0.9708, 0.4973], ["Sc", 0.709, 0.9402, 0.4314], ["O", 0.24, 0.6947, 0.1034], ["O", 0.0492, 0.3551, 0.2119], ["O", 0.8357, 0.0696, 0.8653], ["O", 0.3403, 0.2685, 0.8586], ["O", 0.9435, 0.1868, 0.2285], ["O", 0.8328, 0.8204, 0.4603], ["O", 0.533, 0.5722, 0.9331], ["O", 0.3429, 0.1451, 0.0332], ["O", 0.0278, 0.5472, 0.9971], ["O", 0.528, 0.3634, 0.0657], ["O", 0.2759, 0.9398, 0.1222], ["O", 0.5319, 0.565, 0.5235], ["O", 0.3089, 0.9635, 0.3428], ["Sc", 0.1859, 0.4121, 0.5564], ["O", 0.3669, 0.7222, 0.33], ["Sc", 0.9168, 0.8621, 0.1885], ["Sc", 0.3898, 0.2213, 0.4489], ["Sc", 0.8686, 0.4315, 0.5675], ["O", 0.5336, 0.9977, 0.9841], ["O", 0.0113, 0.682, 0.4462], ["Sc", 0.6214, 0.1584, 0.5665], ["Sc", 0.8352, 0.6491, 0.3938], ["O", 0.104, 0.8147, 0.6034], ["O", 0.5828, 0.867, 0.3298], ["O", 0.7168, 0.228, 0.8099], ["O", 0.356, 0.3983, 0.4931], ["O", 0.4624, 0.2226, 0.6291], ["O", 0.0936, 0.612, 0.2674], ["O", 0.6543, 0.6427, 0.3719], ["O", 0.0324, 0.4839, 0.6038], ["B", 0.8637, 0.1469, 0.4647], ["B", 0.2007, 0.8659, 0.5552], ["O", 0.8636, 0.3536, 0.7263], ["O", 0.6261, 0.8684, 0.7642], ["Sc", 0.1084, 0.6382, 0.6366], ["O", 0.7262, 0.4938, 0.9582], ["B", 0.046, 0.2293, 0.1901], ["O", 0.3239, 0.5655, 0.8529], ["B", 0.9217, 0.7769, 0.9327], ["B", 0.6002, 0.9899, 0.0833], ["Sc", 0.4496, 0.9003, 0.4458], ["B", 0.8773, 0.9827, 0.9359], ["O", 0.8259, 0.4575, 0.1538], ["O", 0.7756, 0.2077, 0.0068], ["O", 0.6902, 0.6873, 0.0019], ["O", 0.1815, 0.2423, 0.6145], ["B", 0.0947, 0.6215, 0.3842], ["Sc", 0.2269, 0.818, 0.2343], ["O", 0.8928, 0.9944, 0.0528], ["Sc", 0.2838, 0.1013, 0.2022], ["Sc", 0.1631, 0.5412, 0.1208], ["O", 0.6154, 0.0775, 0.1605]]}, "structure_after_r2scan": {"lattice_angstrom": [[11.45, 0.252, -0.521], [0.252, 11.599, -0.009], [-0.521, -0.009, 11.237]], "sites_fractional": [["B", 0.7696, 0.3189, 0.7443], ["O", 0.3051, 0.0719, 0.8305], ["O", 0.0951, 0.3528, 0.3819], ["O", 0.4823, 0.6776, 0.1572], ["O", 0.349, 0.0604, 0.5263], ["O", 0.2223, 0.1448, 0.3685], ["B", 0.4256, 0.6521, 0.2548], ["B", 0.3414, 0.5335, 0.737], ["O", 0.3179, 0.8082, 0.5217], ["Sc", 0.5901, 0.8248, 0.9316], ["O", 0.416, 0.8022, 0.9267], ["O", 0.5448, 0.0748, 0.4323], ["Sc", 0.081, 0.1822, 0.4608], ["Sc", 0.3565, 0.9601, 0.9674], ["Sc", 0.99, 0.8891, 0.442], ["O", 0.4323, 0.4529, 0.7327], ["O", 0.7416, 0.5762, 0.5617], ["Sc", 0.3674, 0.6556, 0.9958], ["O", 0.5878, 0.8576, 0.5625], ["O", 0.7428, 0.2612, 0.246], ["Sc", 0.4019, 0.395, 0.1983], ["B", 0.996, 0.6079, 0.8747], ["O", 0.8804, 0.8791, 0.8812], ["O", 0.8127, 0.7016, 0.2335], ["B", 0.7985, 0.1774, 0.9132], ["Sc", 0.6388, 0.7476, 0.2243], ["O", 0.7579, 0.1271, 0.455], ["O", 0.2258, 0.4046, 0.2329], ["O", 0.1195, 0.1519, 0.1271], ["O", 0.6782, 0.8779, 0.1026], ["O", 0.4145, 0.5443, 0.2978], ["O", 0.5616, 0.2973, 0.4395], ["O", 0.9349, 0.7516, 0.045], ["O", 0.4143, 0.2216, 0.2596], ["Sc", 0.5975, 0.188, 0.3074], ["Sc", 0.3558, 0.6219, 0.4647], ["O", 0.9591, 0.066, 0.504], ["O", 0.9097, 0.263, 0.4905], ["O", 0.069, 0.6316, 0.7936], ["B", 0.1258, 0.37, 0.2685], ["B", 0.3263, 0.1681, 0.9083], ["O", 0.1874, 0.5807, 0.4205], ["Sc", 0.5182, 0.4011, 0.5844], ["O", 0.8846, 0.6712, 0.8625], ["O", 0.3223, 0.4782, 0.0527], ["O", 0.6926, 0.0087, 0.64], ["Sc", 0.7049, 0.3519, 0.0807], ["B", 0.6367, 0.5737, 0.9655], ["O", 0.0644, 0.8515, 0.2791], ["O", 0.8654, 0.4809, 0.4088], ["B", 0.6335, 0.9111, 0.6655], ["Sc", 0.8217, 0.1003, 0.1907], ["Sc", 0.4223, 0.416, 0.9235], ["Sc", 0.8519, 0.5886, 0.0669], ["O", 0.693, 0.3305, 0.6396], ["B", 0.6371, 0.6008, 0.4943], ["O", 0.8463, 0.9621, 0.3063], ["O", 0.2749, 0.5705, 0.6329], ["Sc", 0.8889, 0.3571, 0.3016], ["Sc", 0.3269, 0.1659, 0.6819], ["B", 0.2647, 0.034, 0.426], ["O", 0.1735, 0.9695, 0.4774], ["Sc", 0.7158, 0.942, 0.4501], ["O", 0.2327, 0.6918, 0.1046], ["O", 0.0381, 0.338, 0.1785], ["O", 0.8515, 0.0777, 0.876], ["O", 0.3445, 0.2674, 0.8503], ["O", 0.9736, 0.1755, 0.2682], ["O", 0.8422, 0.821, 0.4879], ["O", 0.5202, 0.5652, 0.9416], ["O", 0.3378, 0.1451, 0.0256], ["O", 0.016, 0.5431, 0.9781], ["O", 0.5279, 0.3602, 0.0807], ["O", 0.269, 0.9418, 0.1051], ["O", 0.5288, 0.5728, 0.5312], ["O", 0.3139, 0.9698, 0.3288], ["Sc", 0.1906, 0.4194, 0.5318], ["O", 0.3769, 0.7396, 0.323], ["Sc", 0.9029, 0.8444, 0.1883], ["Sc", 0.3949, 0.2194, 0.4416], ["Sc", 0.8714, 0.4321, 0.5821], ["O", 0.5291, 0.9865, 0.0036], ["O", 0.0074, 0.6765, 0.4287], ["Sc", 0.6316, 0.1639, 0.58], ["Sc", 0.8293, 0.6516, 0.4149], ["O", 0.1198, 0.8154, 0.5827], ["O", 0.5931, 0.8754, 0.3271], ["O", 0.7322, 0.2447, 0.8289], ["O", 0.3566, 0.3925, 0.4863], ["O", 0.4733, 0.224, 0.6292], ["O", 0.0547, 0.5836, 0.2424], ["O", 0.6435, 0.649, 0.3827], ["O", 0.0404, 0.4865, 0.5951], ["B", 0.8716, 0.1508, 0.4862], ["B", 0.2117, 0.8611, 0.5333], ["O", 0.8717, 0.3689, 0.7505], ["O", 0.6203, 0.874, 0.7767], ["Sc", 0.0994, 0.644, 0.6268], ["O", 0.7176, 0.4851, 0.9589], ["B", 0.0447, 0.2139, 0.1843], ["O", 0.3107, 0.5641, 0.8458], ["B", 0.9001, 0.7713, 0.9284], ["B", 0.6141, 0.9819, 0.0984], ["Sc", 0.4608, 0.9045, 0.4342], ["B", 0.8761, 0.981, 0.9453], ["O", 0.8222, 0.4544, 0.1645], ["O", 0.7987, 0.2068, 0.0301], ["O", 0.6814, 0.677, 0.0088], ["O", 0.192, 0.249, 0.5901], ["B", 0.0801, 0.6143, 0.3585], ["Sc", 0.226, 0.8285, 0.2223], ["O", 0.8869, 0.985, 0.0669], ["Sc", 0.2806, 0.1031, 0.1877], ["Sc", 0.1568, 0.5404, 0.1065], ["O", 0.6399, 0.0719, 0.1715]]}, "run_times": ["r²SCAN and HSE06 on the channel's crystal in our DFT code (8 atoms): 8 s on 16 vCPUs (Intel Xeon).", "melt, quench and vibrations of the glass with PET-MAD, 6 runs (115 atoms): 1,455 to 3,035 s each on 4 vCPUs (AMD EPYC, Intel Xeon).", "r²SCAN relaxation of the glass in our DFT code, 6 runs (115 atoms): 181 to 1,124 s each on 16 vCPUs (AMD EPYC, Intel Xeon).", "levels of the glass in our DFT code, once with HSE06 and twice with dielectric-dependent PBE0, 6 runs (115 atoms): 339 to 747 s each on 16 vCPUs (AMD EPYC, Intel Xeon).", "melt and quench of the insulator on the channel with PET-MAD, 10 runs (285 atoms): 635 to 2,278 s each on 16 vCPUs (AMD EPYC, Intel Xeon).", "r²SCAN relaxation of the stack in our DFT code, 10 runs (381 atoms): 304 to 565 s each on 16 vCPUs (AMD EPYC, Intel Xeon)."]}